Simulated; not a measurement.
{"formula": "La2Mn3ZnGe4", "space_group": "P-4m2", "property": "magnetic ground state among collinear orders", "method": {"name": "r²SCAN", "program": "dft", "known_error": "On metals of V to Ni other than oxides and halides in our tests, it told rightly whether a magnet has a net moment or is an antiferromagnet in 82 of 96, made strong magnets' net moments 14% too large on average, and gave moments to 13 of 22 that have no magnetic order. Its competing phases and elements may have used any of our builds. Put on one zero, their energies agreed within 0.13 meV per atom in nine of ten, but about one magnetic run in fifty ended in another state."}, "notes": ["The moments are spins alone, and a site's is that within a sphere whose radius is about 0.4 of its atom's shortest bond.", "A label such as Mn1 counts that element's sites, in the structure's order.", "Plain r²SCAN's moments in the antiferromagnetic metals that we tested were about right where the measured ones are large, but 1 to 2 μB too high where those are about 2 μB or less. Plain r²SCAN also gives moments, small or large, to many metals that have no magnetic order."], "caution": "Some of these results are doubtful; see the notes after them.", "values": {"magnetic_order": "antiferromagnetic", "kind_of_order_is_decided_in_this_method": true, "net_moment_μB_per_formula_unit": 0.0, "site_moments_μB": {"Mn1": [3.72, -3.72], "Mn2": [3.72, -3.72], "Mn3": [3.71, -3.71], "Ge1": [0.05, -0.05]}, "list_of_orders": [{"order": "the ground state's order (spins opposed in all of the Mn1–Mn2 pairs at 3.00 Å and half of the Mn2–Mn3 pairs at 5.49 Å)", "energy_meV_per_magnetic_atom": -68}, {"order": "spins opposed in all of the Mn1–Mn2 pairs at 3.00 Å and none of the Mn2–Mn3 pairs at 5.49 Å", "energy_meV_per_magnetic_atom": -39}, {"order": "spins opposed in all of the Mn1–Mn2 pairs at 3.00 Å and all of the Mn2–Mn3 pairs at 5.49 Å", "energy_meV_per_magnetic_atom": -37}, {"order": "parallel spins", "energy_meV_per_magnetic_atom": 0}]}, "structure": {"cell": {"a": 4.228, "c": 11.018}, "sites": [["La", "2g", 0, 0.5, 0.251], ["Mn", "1a", 0, 0, 0], ["Mn", "1b", 0.5, 0.5, 0], ["Mn", "1c", 0.5, 0.5, 0.5], ["Zn", "1d", 0, 0, 0.5], ["Ge", "2g", 0, 0.5, 0.6298], ["Ge", "2g", 0, 0.5, 0.8698]], "relaxed_in": "r²SCAN", "starting_structure": "a calculated one, made by putting other elements into a structure from the Materials Project or the Crystallography Open Database and relaxing it with the learned potential PET-OMat"}, "ground_state": {"method": "r²SCAN", "program": "dft", "energy_above_hull_meV_per_atom": 0}, "notes_on_the_results": {"notes": ["By their coarse meshes of k-points, the list's energies can be several meV off.", "Spins are opposed in all of the Mn1–Mn2 pairs at 2.99 Å and in none of the Mn1–Mn1 pairs at 4.23 Å.", "This is the lowest state found from 13 collinear starts. The list's distances and energies, per Mn, are from rougher runs with fewer k-points, on the structure relaxed from parallel spins. With the two compared states relaxed and with the full k-points, this state lies 71 meV per Mn below parallel spins. The list leaves out further states, from +6.1 up.", "In its magnetic order, a distortion shifts atoms by up to 0.03 Å, which is averaged out in the structure that is given."]}}